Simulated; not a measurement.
{"formula": "CsLiMnCl4", "space_group": "P2_1/m", "property": "magnetocrystalline anisotropy and orbital moments", "method": {"name": "r²SCAN with spin–orbit coupling, in the projected form, by second variation", "program": "dft", "known_error": "On insulators with first-row d³ or high-spin d⁵ ions in our tests, it missed the measured anisotropy by up to 0.35 meV per magnetic atom. On eight of those in the DFT code, second variation missed by up to 0.13 meV, which was half of that crystal's measured value, and gave the wrong sign for one with a tiny anisotropy. r²SCAN has no unique form for spins that can tilt. On 60 random magnets with small cells, in the DFT code but with older PAW data and coarser k-meshes, the spin–orbit part in its multicollinear form, which we trust less, differed from the projected form's by a median of 21%, and had the other sign for 6. In the projected form, second variation came within 10% of self-consistent runs for 56 of the 58 of those that had both."}, "notes": ["The anisotropy is for 0 K, and includes the dipolar energy. We haven't tested the orbital moments against measurements.", "An element's sites are numbered as they come in the structure.", "The remaining notes are on the crystal's structure and ground state.", "In our tests on five chlorides and bromides, the gap in r²SCAN with a U was up to 1.5 eV too narrow.", "r²SCAN+U+rVV10 can choose the wrong magnetic order, or give one to a crystal that really has none."], "caution": "Some of these results are doubtful; see the notes after them.", "values": {"anisotropy_constant_MJ_per_m3": 0.041, "anisotropy_energy_meV_per_magnetic_atom": 0.049, "easy_axis": "[−0.62 0 1]", "hard_axis": "[1 0 0.42]", "direction_is_clear_of_the_known_error": false, "orbital_moments_μB": {"spins along [−0.62 0 1]": {"Mn": 0.006}, "spins along b": {"Mn": 0.005}}}, "structure": {"cell": {"a": 6.149, "b": 7.149, "c": 9.023, "beta": 105.26}, "sites": [["Cs", "2e", 0.242, 0.25, 0.4156], ["Li", "2e", 0.1682, 0.25, 0.8282], ["Mn", "2e", 0.6709, 0.25, 0.8545], ["Cl", "2e", 0.8269, 0.25, 0.629], ["Cl", "2e", 1.0194, 0.25, 0.038], ["Cl", "4f", 0.402, 0.0038, 0.7868]], "relaxed_in": "r²SCAN+U+rVV10 (U = 1.7 eV on Mn)", "starting_structure": "a calculated one from the Alexandria database"}, "ground_state": {"method": "r²SCAN+U+rVV10", "program": "dft", "energy_above_hull_meV_per_atom": 94, "magnetic_order": "antiferromagnetic"}, "notes_on_the_results": {"notes": ["In the calculated order, spins are opposed in all of the Mn–Mn pairs at 5.20 Å and in all at 5.52 Å. The real crystal's pattern can be another.", "Spin–orbit coupling is added to the collinear state by second variation. In r²SCAN the spin moments within atomic spheres are Mn ±4.27, Cl1 ±0.05, Cl2 ±0.03, Cl3 ±0.04 μB. This calculation leaves out the U, so its moments and gap differ from the ground state's. Without spin–orbit coupling, and on a rough k-mesh, the gap is about 3.9 eV.", "The easiest direction comes out as [−0.62 0 1]. Spins along b cost 0.049 meV per magnetic atom more, and along [1 0 0.42], the hardest, 0.088. The barrier between the first two is K = 0.041 MJ/m³. K is less than semilocal functionals usually miss by in an insulator, so which direction is easier isn't settled.", "In meV per magnetic atom, the energy along b less that along [−0.62 0 1] is made of +0.046 from spin–orbit coupling in second variation and +0.003 from the dipolar fields between the atoms (without a sample's shape). Half the change in each element's spin–orbit energy is Cs +0.002, Li +0.000, Mn +0.034, Cl +0.010. That splits what two elements cause together equally between them, and would add up to the first part if second order were exact.", "Orbital moments are means over a site's atoms, projected on orthogonalised (Löwdin) atomic orbitals, in second variation, and positive where parallel to the atom's spin.", "The dipolar part is summed over the spin density of the run without spin–orbit coupling. It leaves out each atom's field on itself, taking an atom to be all the points that lie nearest to it. With touching spheres as the atoms, it would be +0.005 meV per magnetic atom, in place of +0.003.", "In its projected form, r²SCAN sees the spin density only along the direction that is being tested, so a tilt of the spins away from that direction has no exchange field.", "The finest k-mesh has 192 points, with a smearing of 0.05 eV. The directions are compared by their free energies at that smearing. The PAW data and the cutoff, of 528 eV, are the defaults of the DFT code."]}, "run_times": {"this_property": ["r²SCAN single point (14 atoms, 24 k-points, spin-polarised): 30 s on 4 vCPUs (Intel Xeon).", "NumPy and SciPy, dipolar sum over the spin density: 17 s on 4 vCPUs (Intel Xeon).", "r²SCAN single point with force-theorem magnetic anisotropy, continued from the converged state, 2 runs (14 atoms, 24 k-points, spin-polarised): 54 s and 2.8 min (192-point k-mesh for the non-self-consistent bands) on 4 vCPUs (Intel Xeon).", "Together these used 18 vCPU-minutes."]}}